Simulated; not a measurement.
{"formula": "Ba2PtIn6", "space_group": "P-3m1", "property": "relaxed structure and formation energy", "method": {"name": "r²SCAN", "program": "dft", "known_error": "On alloys and other crystals with few anions or none in our tests, it missed measured formation enthalpies by 0.05 eV per atom and volumes by 1.5% on average. Its competing phases and elements may have used any of our builds. Put on one zero, their energies agreed within 0.13 meV per atom in nine of ten, but about one magnetic run in fifty ended in another state."}, "notes": ["The values with spin–orbit coupling rest on a further run, with no atom moved. All the others leave it out.", "The hull is built from a list of measured and predicted phases of these elements, in the same method. Most of those were relaxed by a learned potential and then loosely by DFT, which in a few left the potential's cell as it was.", "In our tests the cohesive energies of 22 transition metals missed by 0.4 eV per atom on average, and a compound carries its elements' errors in proportion.", "The states at the Fermi level are averaged over about 0.1 eV.", "The formation energy is relative to bcc Ba, fcc Pt and tetragonal In.", "Our list of phases has no other structure of this formula, so none was compared."], "caution": "Some of these results are doubtful; see the notes after them.", "values": {"formation_energy_eV_per_atom": -0.552, "energy_above_hull_meV_per_atom": 92, "cohesive_energy_eV_per_atom": 3.23, "band_gap_eV": 0.0, "states_at_fermi_level_per_eV_per_atom": 0.57, "unenhanced_sommerfeld_coefficient_mJ_per_K2_per_mol_of_atoms": 1.35, "density_g_per_cm3": 7.51, "volume_Å3_per_atom": 28.48, "magnetic_order": "none", "formation_energy_with_spin_orbit_eV_per_atom": -0.55, "band_gap_with_spin_orbit_eV": 0.0, "states_at_fermi_level_with_spin_orbit_per_eV_per_atom": 0.58, "dimensions_of_bonding": 3, "is_polar": false, "nearest_neighbours_Å": {"Pt–In": 2.73, "Ba–In": 3.55}, "neighbours": {"Ba": "12 In (6 at 3.55, 3 at 3.60 and 3 at 3.69 Å)", "Pt": "6 In at 2.73 Å [octahedron, angles 79 to 101°]", "In": "1 Pt at 2.73 Å, 6 In (2 at 3.09, 2 at 3.48 and 2 at 3.51 Å) and 4 Ba (2 at 3.55, 1 at 3.60 and 1 at 3.69 Å)"}, "lowest_mixture_of_other_formulas": [{"formula": "BaPt2In5", "space_group": "Immm", "share_of_atoms": 0.444, "formation_energy_eV_per_atom": -0.673, "structure_is_from": "Alexandria"}, {"formula": "BaIn2", "space_group": "Imma", "share_of_atoms": 0.417, "formation_energy_eV_per_atom": -0.655, "structure_is_from": "the Materials Project"}, {"formula": "BaIn4", "space_group": "I4/mmm", "share_of_atoms": 0.139, "formation_energy_eV_per_atom": -0.513, "structure_is_from": "the Materials Project"}], "energy_above_that_mixture_meV_per_atom": 92}, "structure": {"cell": {"a": 6.986, "c": 6.064}, "sites": [["Ba", "2d", "1/3", "2/3", 0.2026], ["Pt", "1a", 0, 0, 0], ["In", "6i", 0.1659, 0.8341, 0.6939]], "relaxed_in": "r²SCAN", "before_relaxation": {"source": "a calculated one from the Alexandria database", "space_group": "P-3m1", "cell": {"a": 7.069, "c": 6.064}, "sites": [["Ba", "2d", "1/3", "2/3", 0.2059], ["Pt", "1a", 0, 0, 0], ["In", "6i", 0.1671, 0.8329, 0.6962]]}}, "notes_on_the_results": {"notes": ["DFT reaches this structure both by itself and after a learned potential has taken the relaxation's first steps. No distortion of lower symmetry was looked for, except any that an order of spins or orbitals brings, so the crystal may be unstable against one.", "In a separate calculation of its elastic constants at 0 K, a strain lowered the structure's energy, so it came out mechanically unstable. These values are for it undistorted.", "No moments survive from a start with parallel spins."]}, "run_times": {"relaxation_and_ground_state": ["The learned potential PET-MAD, first guess at the structure, which DFT may not use (9 atoms): 10 s on 4 vCPUs (AMD EPYC).", "r²SCAN single point, 5 runs (9 atoms): from 9 s (150 k-points, light settings) to 18 s (384 k-points) on 4 vCPUs (AMD EPYC), summing to 73 s.", "r²SCAN relaxation (9 atoms, 180 k-points, 7 steps): 14 s on 16 vCPUs (AMD EPYC).", "r²SCAN relaxation (9 atoms, 80 k-points, 4 steps): 15 s on 4 vCPUs (AMD EPYC).", "r²SCAN single point with band energies (9 atoms, 180 k-points, bands at 114 k-points): 10 s on 16 vCPUs (AMD EPYC).", "r²SCAN single point with density of states (9 atoms, 5×5×5 k-mesh, 10×10×10 k-mesh for the density of states): 8 s on 16 vCPUs (AMD EPYC).", "r²SCAN+SOC single point with density of states (9 atoms, 5×5×5 k-mesh, 10×10×10 k-mesh for the density of states): 27 s on 16 vCPUs (AMD EPYC).", "Together these used 22 vCPU-minutes."]}}